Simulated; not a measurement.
{"formula": "V4O7F5", "space_group": "P1", "property": "electric field gradients and quadrupole couplings", "method": {"name": "r²SCAN+U (U = 1 eV on V)", "program": "dft", "known_error": "In our tests on 74 crystals, none a known magnet or with a U, 83 quadrupole couplings lay typically 10% from the measured ones, but small ones can be far off, and in four salts with nearly degenerate d orbitals Fe's Mössbauer splittings were mostly 1.6 to 3 times too large."}, "notes": ["The gradients are for atoms at rest. Vzz is the tensor's principal value of largest size. A coupling is the size of eQVzz/h, for the isotope's tabulated quadrupole moment Q (Stone, IAEA, INDC(NDS)-0833, 2021). A site's number counts its element's sites in the structure's order.", "The gradients are those of the magnetic state, whose order, uneven filling of the orbitals or slight distortion can give a site a gradient or an asymmetry that the structure's symmetry forbids. Where it makes a site's atoms differ, the largest is given. An NQR line leaves out the hyperfine field of that order, which would split it.", "The remaining notes are on the crystal's structure and ground state.", "r²SCAN+U can choose the wrong magnetic order, or give one to a crystal that really has none.", "A U can give moments to a compound with one d electron that really has none, as it does the metal SrVO₃, and VO₂, whose ions really pair."], "caution": "Some of these results are doubtful; see the notes after them.", "structure": {"cell": {"a": 5.171, "b": 5.237, "c": 8.94, "alpha": 73.81, "beta": 73.83, "gamma": 61.07}, "sites": [["V", "1a", 0, 0, 0], ["V", "1a", 0.1705, 0.2544, 0.2457], ["V", "1a", 0.4104, 0.4808, 0.5059], ["V", "1a", 0.7015, 0.6982, 0.7583], ["O", "1a", 0.0231, 0.578, 0.1436], ["O", "1a", 0.0482, 0.0552, 0.1835], ["O", "1a", 0.0695, 0.62, 0.6076], ["O", "1a", 0.358, 0.8264, 0.9271], ["O", "1a", 0.3758, 0.3618, 0.3641], ["O", "1a", 0.5649, 0.569, 0.6731], ["O", "1a", 0.9008, 0.3412, 0.9], ["F", "1a", 0.424, 0.8248, 0.3939], ["F", "1a", 0.5353, 0.1069, 0.6435], ["F", "1a", 0.5434, 0.1171, 0.1173], ["F", "1a", 0.8632, 0.8806, 0.8694], ["F", "1a", 0.8871, 0.3026, 0.4299]], "relaxed_in": "r²SCAN+U (U = 1 eV on V)", "starting_structure": "a calculated one from the Materials Project"}, "values": {"sites": {"V1": {"Vzz_1e21_V_per_m2": -3.95, "asymmetry": 0.82, "Vzz_axis": "at 40° to its shortest bond (to O)", "isotope": "51V", "quadrupole_coupling_size_MHz": 4.97, "highest_NQR_line_MHz": 0.988}, "V2": {"Vzz_1e21_V_per_m2": -4.25, "asymmetry": 0.54, "Vzz_axis": "along b", "isotope": "51V", "quadrupole_coupling_size_MHz": 5.35, "highest_NQR_line_MHz": 1.11}, "V3": {"Vzz_1e21_V_per_m2": -5.49, "asymmetry": 0.51, "Vzz_axis": "at 28° to its shortest bond (to O)", "isotope": "51V", "quadrupole_coupling_size_MHz": 6.91, "highest_NQR_line_MHz": 1.44}, "V4": {"Vzz_1e21_V_per_m2": -2.71, "asymmetry": 0.71, "Vzz_axis": "at 89° to its shortest bond (to O)", "isotope": "51V", "quadrupole_coupling_size_MHz": 3.41, "highest_NQR_line_MHz": 0.691}, "O1": {"Vzz_1e21_V_per_m2": -1.46, "asymmetry": 0.27, "isotope": "17O", "quadrupole_coupling_size_MHz": 0.901, "highest_NQR_line_MHz": 0.267}, "O2": {"Vzz_1e21_V_per_m2": -4.57, "asymmetry": 0.84, "isotope": "17O", "quadrupole_coupling_size_MHz": 2.83, "highest_NQR_line_MHz": 0.768}, "O3": {"Vzz_1e21_V_per_m2": -3.97, "asymmetry": 0.23, "isotope": "17O", "quadrupole_coupling_size_MHz": 2.46, "highest_NQR_line_MHz": 0.729}, "O4": {"Vzz_1e21_V_per_m2": -3.33, "asymmetry": 0.64, "isotope": "17O", "quadrupole_coupling_size_MHz": 2.06, "highest_NQR_line_MHz": 0.578}, "O5": {"Vzz_1e21_V_per_m2": -3.58, "asymmetry": 0.31, "isotope": "17O", "quadrupole_coupling_size_MHz": 2.22, "highest_NQR_line_MHz": 0.653}, "O6": {"Vzz_1e21_V_per_m2": -0.62, "asymmetry": 0.69, "isotope": "17O", "quadrupole_coupling_size_MHz": 0.385, "highest_NQR_line_MHz": 0.107}, "O7": {"Vzz_1e21_V_per_m2": -3.48, "asymmetry": 0.83, "isotope": "17O", "quadrupole_coupling_size_MHz": 2.15, "highest_NQR_line_MHz": 0.586}, "F1": {"Vzz_1e21_V_per_m2": 11.2, "asymmetry": 0.24}, "F2": {"Vzz_1e21_V_per_m2": 13.9, "asymmetry": 0.05}, "F3": {"Vzz_1e21_V_per_m2": 12.6, "asymmetry": 0.11}, "F4": {"Vzz_1e21_V_per_m2": 11.9, "asymmetry": 0.06}, "F5": {"Vzz_1e21_V_per_m2": 11.5, "asymmetry": 0.23}}}, "ground_state": {"method": "r²SCAN+U", "program": "dft", "energy_above_hull_meV_per_atom": 7, "magnetic_order": "antiferromagnetic"}, "notes_on_the_results": {"notes": ["By Löwdin's projections, V1's d orbitals hold 3.13 electrons, and dxy + dx²−y² − (dxz + dyz)/2 − dz² is −0.20, with z along the axis of Vzz; V2's d orbitals hold 3.09 electrons, and dxy + dx²−y² − (dxz + dyz)/2 − dz² is −0.17, with z along the axis of Vzz; V3's d orbitals hold 3.11 electrons, and dxy + dx²−y² − (dxz + dyz)/2 − dz² is −0.22, with z along the axis of Vzz. These counts move charge from anions to cations, so they compare only between sites with like neighbours, and to about 0.03 electron. A positive imbalance makes Vzz more positive, but uneven p orbitals, which aren't counted, often outweigh it.", "Where the asymmetry is near 1, Vzz's sign and axis say little.", "The remaining notes are on the crystal's structure and ground state.", "The electrons with a U may settle in several states, and this is the lowest that a search found in this cell."]}, "run_times": {"this_property": ["r²SCAN+U single point with electric field gradients (32 atoms, 96 k-points, spin-polarised): 1.7 min on 16 vCPUs (AMD EPYC).", "r²SCAN+U single point (32 atoms, 96 k-points, spin-polarised): 1.7 min on 16 vCPUs (AMD EPYC).", "Together these used 55 vCPU-minutes."]}}